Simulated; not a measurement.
{"formula": "NiRhAs4", "space_group": "P2_1/c", "property": "optical response and colour of a metal", "method": {"name": "r²SCAN", "program": "dft", "known_error": "In our tests on 21 metals, its reflectance near 633 nm missed the measured one by 4 percentage points in the median, but by 19 to 28 in copper, TiN and AuAl₂, and in an earlier test by 38 in VN."}, "notes": ["The spectrum is that of independent particles, without local fields or spin–orbit coupling. The free electrons' damping isn't calculated, but taken as 0.1 eV. The transitions between bands are smeared by 0.1 eV, and their lifetimes, which would smooth peaks and dips, are left out.", "A reflectance is a flat surface's at normal incidence, and the colour is that of its mirror reflection in daylight. They and ε are means over polarisations. The film is free-standing and has that mean ε, and the sunlight is AM1.5G. The sphere is far smaller than the wavelength, and a value for a range is a mean over photon energy.", "The lowest plasmon is taken as the first energy at which ε₁ rises through zero with an ε₂ under 2, or under 5 if that zero is sharp. The strongest peak of energy loss can lie far higher. Over 8 eV ε₁ often grazes zero, so the plasmon can be many eV wide, and another zero could have counted. Its energy hasn't been tested against measurement."], "structure": {"cell": {"a": 5.87, "b": 5.858, "c": 5.847, "beta": 90.6}, "sites": [["Ni", "2a", 0, 0, 0], ["Rh", "2d", 0.5, 0, 0.5], ["As", "4e", 0.116, 0.1214, 0.6232], ["As", "4e", 0.3752, 0.6162, 0.6136]], "relaxed_in": "r²SCAN", "starting_structure": "a calculated one from the Alexandria database"}, "values": {"unscreened_plasma_energy_of_free_electrons_eV": 3.29, "least_unscreened_plasma_energy_over_polarisations_eV": 2.91, "polarisation_of_plasmon_and_onset": "in the direction in which the crystal conducts best", "lowest_plasmon_eV": 20.6, "interband_onset_eV": null, "reflectance_percent": {"450 nm": 58, "550 nm": 57, "633 nm": 55, "650 nm": 55}, "permittivity_at_633_nm": {"ε1": 12, "ε2": 29}, "interband_ε2": {"0.5 eV": 58, "0.75 eV": 29, "1 eV": 19, "1.25 eV": 20, "1.5 eV": 25, "2 eV": 29, "3 eV": 19, "5 eV": 9.8}, "colour_CIELAB": {"L*": 80, "a*": 0, "b*": -1, "C*": 1}, "sunlight_absorbed_by_an_opaque_piece_percent": 44, "daylight_through_a_10_nm_film_percent": 15, "width_of_hyperbolic_range_eV": 0.0, "absorption_of_a_small_sphere_in_water_um2_per_um3": {"400 to 700 nm": 9.9, "700 to 1350 nm": 4.2}, "mean_interband_ε2_from_800_to_2500_nm": 27}, "ground_state": {"method": "r²SCAN", "program": "dft", "energy_above_hull_meV_per_atom": 90, "magnetic_order": "none"}, "notes_on_the_results": {"notes": ["The free electrons' plasma energy is 3.29 eV (3.6 along b, 3.3 at 42° from a and 2.9 at 41° from c). The plasmon is given for light polarised in the direction in which the crystal conducts best. That polarisation's ε₁ first rises through zero at 0.96 eV, but with an ε₂ of 23 that is too damped to count as a plasmon. The lowest zero that is sharp, or has little loss, is the plasmon at 20.60 eV.", "Up to 8 eV, the mean ε₂ of the transitions between bands has a local peak of 30 at 2.1 eV. For light polarised in the direction in which the crystal conducts best, the ε₂ of the transitions between bands is already over 1 at 0.3 eV, the lowest energy that is looked at, so no onset is given. A clear window, in which it stays under 1 just above the plasmon, is looked for only where the plasmon lies under 5 eV.", "At 633 nm, depending on the polarisation, the reflectance runs from 54 to 57%, a contrast of 2 points by the unrounded values.", "The absorption of a small sphere of it in water has no strong, clear peak between 0.5 and 5 eV, but rises to 55 μm² per μm³ by 5 eV. The sphere's plasmon needs ε₁ near −3.5 and a small ε₂.", "From 2.53 eV to 2.65 eV, ε₁ is negative for one polarisation and positive for another, and that is the widest of several such stretches. But to count as hyperbolic it has to be larger in size than ε₂ in both, and no such range is 0.05 eV wide. Within that stretch it comes nearest at 2.61 eV, where ε is −1.3 + 26i at 31° from c and 1.3 + 26i along b."]}, "run_times": {"this_property": ["r²SCAN single point with independent-particle optics (12 atoms, 288 k-points, 176 bands, k·p interpolation between the k-points): 82 s on 16 vCPUs (Intel Xeon)."]}}